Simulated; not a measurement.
{"formula": "CsInCl3", "space_group": "I4/m", "property": "relaxed structure and ground state", "method": {"name": "B3LYP", "program": "dft", "in_general": "The crystal is relaxed with density functional theory in a plane-wave PAW code, using B3LYP, a hybrid functional that was fitted to molecules, with a fifth of exact exchange, with spin. DFT starts from a learned potential's guess (PET-MAD or PET-OMat) where that lies near the starting structure, and from the starting structure too where the guess goes far. A few collinear magnetic orders are tried wherever a moment survives, and the relaxation keeps the starting symmetry unless such an order lowers it. All this is at 0 K, for perfectly ordered crystals, without zero-point energy, spin–orbit coupling, a Hubbard U or long-range dispersion forces. Here r²SCAN relaxes each crystal first and searches its magnetic orders. B3LYP then relaxes it again on a coarser k-mesh, and its energy is corrected to the usual mesh by the change that r²SCAN shows between the two. In HSE06, where we tested it, that leaves an error of about 2 meV per atom in an insulator, and up to 20 in a metal. Where both functionals give a crystal no moments and a gap of over 0.15 eV, and r²SCAN shows that the coarser mesh displaces its structure, that is corrected in the same way."}, "values": {"volume_Å3_per_atom": 36.1, "density_g_per_cm3": 3.26, "formation_energy_eV_per_atom": -1.643, "band_gap_eV": 3.29, "least_direct_gap_eV": 3.82, "magnetic_order": "none"}, "structure": {"cell": {"a": 7.932, "c": 11.477}, "sites": [["Cs", "4d", 0, 0.5, 0.25], ["In", "2a", 0, 0, 0], ["In", "2b", 0, 0, 0.5], ["Cl", "4e", 0, 0, 0.2247], ["Cl", "8h", 0.1736, 0.7267, 0]], "relaxed_in": "B3LYP", "starting_structure": "a calculated one from the Open Quantum Materials Database", "before_relaxation": {"space_group": "I4/m", "cell": {"a": 17.144, "c": 11.125}, "sites": [["Cs", "4d", 0, 0.5, 0.25], ["Cs", "16i", 0.1081, 0.2121, 0.2206], ["In", "2a", 0, 0, 0], ["In", "2b", 0, 0, 0.5], ["In", "8h", 0.0928, 0.6943, 0], ["In", "8h", 0.244, 0.4163, 0], ["Cl", "4e", 0, 0, 0.2711], ["Cl", "8h", 0.0482, 0.8363, 0], ["Cl", "8h", 0.0486, 0.351, 0], ["Cl", "8h", 0.1374, 0.5544, 0], ["Cl", "8h", 0.2351, 0.7421, 0], ["Cl", "8h", 0.3642, 0.5626, 0], ["Cl", "16i", 0.0942, 0.6995, 0.2325]]}}, "notes_on_the_results": {"notes": ["Relaxed CsInCl₃: space group I4/m, 10 atoms in the primitive cell, 36.10 Å³ per atom, 3.26 g/cm³", "The crystal began in space group I4/m with 50 atoms in the primitive cell, and ended within 0.03 Å of this higher symmetry.", "Neighbours: Cs has 8 Cl (4 at 3.66 and 4 at 3.98 Å) [4 more Cl at 4.43 Å]. In1 has 6 Cl (4 at 2.57 and 2 at 2.58 Å) [InCl₆ octahedron]. In2 has 6 Cl (4 at 3.15 and 2 at 3.16 Å) [InCl₆ octahedron]. Cl1 has 2 In at 2.58 and 3.16 Å (180° apart) and 4 Cs at 3.98 Å. Cl2 has 2 In at 2.57 and 3.15 Å (157° apart) and 2 Cs at 3.66 Å.", "Formation energy: −1.643 eV per atom, from bcc Cs (space group Im-3m), tetragonal In (space group I4/mmm) and Cl₂ molecules.", "Magnetism: no moments.", "r²SCAN had relaxed the crystal to 32.38 Å³ per atom.", "Band gap (B3LYP): 3.29 eV, indirect, from the zone-boundary point k = (0, 0, 1) to the zone-boundary point k = (0.5, 0, 0.5). The least direct gap is 3.82 eV, at a point near k = (0.43, 0.02, 0.62). On this structure r²SCAN's gap is 2.42 eV, and its least direct gap is 2.91 eV. Here k is in the reciprocal axes of the conventional cell."]}, "run_times": {"this_calculation": ["The learned potential PET-MAD, first guess at the structure, which DFT may not use (50 atoms): 18 s on 4 vCPUs (AMD EPYC).", "r²SCAN single point, 3 runs (50 atoms): from 18 s (2×2×2 k-mesh) to 29 s (45 k-points) on 16 vCPUs, summing to 69 s.", "r²SCAN single point (10 atoms, 5×5×5 k-mesh): 7 s on 4 vCPUs (AMD EPYC).", "r²SCAN relaxation, 2 runs (50 atoms): 29 s (45 k-points, 2 steps) and 47 s (2×2×2 k-mesh, 7 steps) on 16 vCPUs (AMD EPYC).", "B3LYP relaxation (50 atoms, 2×2×2 k-mesh, 15 steps): 14 min on 32 vCPUs (AMD EPYC).", "r²SCAN single point with band energies, 3 runs (10 atoms, 3×3×3 k-mesh): from 6 s (bands at 17 k-points) to 8 s (bands at 37 k-points) on 4 vCPUs (AMD EPYC), summing to 21 s.", "B3LYP single point with band energies (10 atoms, 3×3×3 k-mesh, bands at 4 k-points): 21 s on 16 vCPUs (Intel Xeon).", "Together these used 8.2 vCPU-hours."]}}